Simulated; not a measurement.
{"formula": "CaMgIn6", "space_group": "P-6m2", "property": "Bader charges", "method": {"name": "r²SCAN, with Bader's analysis of the density", "program": "our DFT code", "known_error": "In our tests on over 100 crystals, our DFT code's and VASP's mean charges of an element differed by 0.01 e in the median, and by about 0.3 e at most, in perchlorates, where our DFT code's match a calculation with all the electrons."}, "notes": ["A Bader charge is not an oxidation state: in a salt it's usually smaller, and in an alloy it also counts how the atoms share the space.", "Our own script averages the atoms' charges, and gives any maximum of the density on a bond between two like atoms of a non-metal or metalloid to those atoms.", "Electrons between the atoms, as in an electride, count as an atom's unless the density has a maximum there."], "caution": "The crystal's structure or ground state is in some doubt; see the notes after the results.", "structure": {"cell": {"a": 6.561, "c": 5.413}, "sites": [["Ca", "1a", 0, 0, 0], ["Mg", "1d", "1/3", "2/3", 0.5], ["In", "3j", 0.499, 0.501, 0], ["In", "3k", 0.8278, 0.1722, 0.5]], "relaxed_in": "r²SCAN", "starting_structure": "a calculated one from the Alexandria database"}, "values": {"mean_charges_e": {"Ca": 1.29, "Mg": 1.41, "In": -0.45}, "mean_basin_volumes_Å3": {"Ca": 14.6, "Mg": 9.1, "In": 29.7}}, "ground_state": {"method": "r²SCAN", "program": "our DFT code", "energy_above_hull_meV_per_atom": 62, "magnetic_order": "none"}, "notes_on_the_results": {"notes": ["The remaining notes are on the crystal's structure and ground state.", "Another structure of this formula, one from Alexandria in space group P4/mmm, lies 28 meV per atom below the crystal."]}, "run_times": {"this_property": ["Our DFT code, r²SCAN single point with Bader charges (8 atoms, 640 k-points): 47 s on 4 vCPUs (Intel Xeon)."]}}